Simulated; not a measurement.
{"formula": "BaSe", "space_group": "Fm-3m", "property": "the optical frequencies, with the atoms that move in each", "method": {"name": "lattice dynamics at Γ, starting from the crystal as relaxed in vdW-DF2", "program": "VASP 6.6.1", "run_in": "vdW-DF2", "as_run": ["VASP calculated the vibrations at Γ from displacements in vdW-DF2, for the relaxed crystal."], "in_general": "The harmonic frequencies at the zone centre of the primitive cell are calculated in the ground state's own method and magnetic order, for a metal or an insulator. They leave out the longitudinal shift, anharmonicity and the rest of the zone, so they can't show that a crystal is stable. Against 15 or more crystals' measurements, r²SCAN's and HSE06's highest frequency was typically 2 or 3% off, more if soft. Our DFT code gives the force constants, or VASP the forces on displaced atoms, from which our own scripts take them. The scripts impose the crystal's symmetry and the acoustic sum rule, and find the modes."}, "notes": ["VASP calculated the vibrations at Γ from displacements in vdW-DF2, for the relaxed crystal."], "structure": {"cell": {"a": 6.789}, "sites": [["Ba", "4a", 0, 0, 0], ["Se", "4b", 0.5, 0.5, 0.5]], "relaxed_in": "vdW-DF2", "starting_structure": "a measured one from the Crystallography Open Database"}, "values": {"lowest_optical_vibration_at_Γ_in_cm⁻¹": 100, "highest_vibration_at_Γ_without_the_longitudinal_shift_in_cm⁻¹": 100}, "notes_on_the_results": {"notes": ["Optical vibrations at Γ in cm⁻¹: 100 (×3). Its kinetic energy is 63% Se and 37% Ba. In a polar crystal these are the transverse frequencies.", "Each element's frequency in cm⁻¹, if one of its atoms moved in every primitive cell, all in step, with the other atoms held, as a root mean square over sites and directions: Ba 61 and Se 80. The root mean square of all the frequencies at Γ, with the three acoustic ones as zero, is 71 cm⁻¹."]}, "run_times": {"this_calculation": ["VASP, vdW-DF2 forces in one displaced cell for Γ phonons, 2 runs (2 atoms, 6×6×6 k-mesh): 27 to 28 s each on 16 vCPUs."]}}